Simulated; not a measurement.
{"formula": "La5ZnSi2", "space_group": "I4/mcm", "property": "orbital make-up of the electronic states", "method": {"name": "r²SCAN, with Löwdin's projections of the states", "program": "our DFT code", "known_error": "In our tests on 61 crystals, our DFT code and VASP agreed within 0.05 eV on a centre and 1 point on a share nine times in ten, but another choice of orbitals often changes a share by 10 to 60% of itself, and typically moves a centre by 0.1 eV, or by 0.3 for an early metal's d and 0.7 for a metal's p."}, "notes": ["Our DFT code projects the states on free atoms' orbitals, made orthogonal by Löwdin's method, and our own script averages over energy, so counts and shares are approximate."], "caution": "The crystal's structure or ground state is in some doubt; see the notes after the results.", "values": {"filled_shells": null, "shares_at_the_fermi_level_percent": null}, "structure": {"cell": {"a": 7.987, "c": 14.512}, "sites": [["La", "4c", 0, 0, 0], ["La", "16l", 0.1802, 0.6802, 0.1446], ["Zn", "4a", 0, 0, 0.25], ["Si", "8h", 0.3889, 0.8889, 0]], "relaxed_in": "r²SCAN", "starting_structure": "a calculated one from the Alexandria database"}, "ground_state": {"method": "r²SCAN", "program": "our DFT code", "energy_above_hull_meV_per_atom": 25, "magnetic_order": "ferromagnetic", "kind_of_order_is_decided_in_this_method": false}, "notes_on_the_results": {"notes": ["A run for this analysis departs from the ground state's: a moment differs by 0.47 μB. So one of the two isn't converged, or they are in different states. For that reason its figures, which follow, don't count as the crystal's values. Filled states per atom, of the shells that this analysis covers, with their centre, and in brackets their mean energies around the 10% and the 90% mark: La 5d, 2.3 electrons at −1.30 eV (−4.73 to −0.21); La 4f, 0.1 electrons at −1.00 eV (−3.72 to −0.14); Zn 3d, 9.9 electrons at −6.80 eV (−6.84 to −6.78); Si 3p, 2.8 electrons at −2.07 eV (−4.05 to −0.73). Energies are from the Fermi level, and states are counted down to −12 eV, or −17 for La 5d, Zn 3d and Si 3p. A shell may have gaps between its marks, and a little weight in a distant band can pull either one far out. The d shell of La is wide enough to take in part of its neighbours' states, so its count can be too high. The f shell of La is empty in the free atom, so what is counted in it is mixed in from other states, and depends much on the projection.", "A run for this analysis departs from the ground state's: a moment differs by 0.47 μB. So one of the two isn't converged, or they are in different states. For that reason its figures, which follow, don't count as the crystal's values. States at the Fermi level, per eV and per atom of each element: La 5d 0.893, La 4f 0.080, Zn 3d 0.011 and Si 3p 0.218. So the states there are 74% La 5d, 7% La 4f, 7% Si 3p and 12% in other orbitals. The d shell of La is wide enough to take in part of its neighbours' states, so its share can be too high. The f shell of La is empty in the free atom, so its share depends much on the projection. All the states, of both spins, per eV and atom: 0.754 at the Fermi level. Below it they average 0.999 over 0.3 eV and 0.952 over 1.5 eV, and above it 0.812 and 1.078. Within 1.5 eV of the Fermi level, and averaged over about 0.1 eV, that density is highest (1.51) at +0.45 eV. It is lowest (0.50) at −1.10 eV.", "The remaining notes are on the crystal's structure and ground state.", "The magnetic order is undecided, since the lowest states are too close to rank with confidence. DFT often gives a metal weak moments that the real one lacks, so this one's may not be real."]}, "run_times": {"this_property": ["Our DFT code, r²SCAN single point with density of states, 4 runs (16 atoms, 10×10×10 k-mesh for the density of states, spin-polarised): from 1.7 min (5×5×5 k-mesh) to 3.4 min (8×8×8 k-mesh) on 16 vCPUs (AMD EPYC), summing to 10 min."]}}